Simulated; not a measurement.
{"formula": "La2Tc2O7", "space_group": "Fd-3m", "property": "relaxed structure and formation energy", "method": {"name": "r²SCAN", "program": "dft", "known_error": "On oxides and halides in our tests, it missed measured formation enthalpies by 0.07 eV per atom and volumes by 1% on average. Its competing phases and elements may have used any of our builds. Put on one zero, their energies agreed within 0.13 meV per atom in nine of ten, but about one magnetic run in fifty ended in another state."}, "notes": ["A learned potential took the relaxation's first steps, and DFT finished it. No distortion of lower symmetry was looked for, except any that an order of spins or orbitals brings, so the crystal may be unstable against one.", "The hull is built from a list of measured and predicted phases of these elements, in the same method. Most of those were relaxed by a learned potential and then loosely by DFT, which in a few left the potential's cell as it was.", "In our tests the cohesive energies of 22 transition metals missed by 0.4 eV per atom on average, and a compound carries its elements' errors in proportion.", "The density takes Tc's mass number as 98.", "A label such as O1 counts that element's sites, in the structure's order.", "The formation energy is relative to double hcp La, hcp Tc and O₂ molecules.", "Our list of phases has no other structure of this formula, so none was compared.", "Technetium has no stable isotope, so this crystal is radioactive.", "Its gap is called direct or indirect in the zone of the magnetic cell, which is twice as large as the crystal's primitive cell and folds its bands.", "r²SCAN can choose the wrong magnetic order, or give one to a crystal that really has none."], "caution": "Some of these results are doubtful; see the notes after them.", "values": {"formation_energy_eV_per_atom": -2.683, "energy_above_hull_meV_per_atom": 0, "cohesive_energy_eV_per_atom": 6.34, "band_gap_eV": 1.43, "gap_is_direct": false, "least_direct_gap_eV": 1.57, "density_g_per_cm3": 6.62, "volume_Å3_per_atom": 13.36, "magnetic_order": "antiferromagnetic", "kind_of_order_is_decided_in_this_method": true, "net_moment_μB_per_formula_unit": 0.0, "dimensions_of_bonding": 3, "is_polar": false, "nearest_neighbours_Å": {"Tc–O": 2.04, "La–O": 2.28}, "neighbours": {"La": "8 O (2 at 2.28 and 6 at 2.61 Å, the nearest two 180° apart)", "Tc": "6 O at 2.04 Å [TcO₆ octahedron, angles 84 to 96°]", "O1": "4 La at 2.28 Å", "O2": "2 Tc at 2.04 Å (133° apart) and 2 La at 2.61 Å"}, "shortest_distances_of_other_pairs_Å": {"La–La": 3.73, "La–Tc": 3.73, "Tc–Tc": 3.73}, "lowest_mixture_of_other_formulas": [{"formula": "La4Tc6O19", "space_group": "I23", "share_of_atoms": 0.586, "formation_energy_eV_per_atom": -2.456, "structure_is_from": "Alexandria"}, {"formula": "La2TcO5", "space_group": "I4/m", "share_of_atoms": 0.404, "formation_energy_eV_per_atom": -3.009, "structure_is_by_analogy": true}, {"formula": "Tc", "share_of_atoms": 0.01}], "energy_above_that_mixture_meV_per_atom": -28}, "structure": {"origin_choice": 2, "cell": {"a": 10.553}, "sites": [["La", "16c", 0, 0, 0], ["Tc", "16d", 0.5, 0.5, 0.5], ["O", "8a", 0.125, 0.125, 0.125], ["O", "48f", 0.4229, 0.125, 0.125]], "relaxed_in": "r²SCAN", "before_relaxation": {"source": "a calculated one from the Alexandria database", "space_group": "Fd-3m", "origin_choice": 2, "cell": {"a": 10.636}, "sites": [["La", "16c", 0, 0, 0], ["Tc", "16d", 0.5, 0.5, 0.5], ["O", "8a", 0.125, 0.125, 0.125], ["O", "48f", 0.4204, 0.125, 0.125]]}}, "notes_on_the_results": {"notes": ["Through its 8 O, La shares edges with 6 La and 6 Tc. Through its 6 O, Tc shares edges with 6 La, and corners with 6 Tc (Tc–O–Tc 133°).", "The relaxed crystal is itself among the listed phases, one built by analogy with a form of Nd₂Tc₂O₇.", "In its magnetic order, a distortion shifts atoms by up to 0.03 Å, which is averaged out in the structure that is given.", "Without a U, the gap in r²SCAN of a compound with moments on an open d shell can be several times too narrow."]}, "run_times": {"relaxation_and_ground_state": ["The learned potential PET-MAD, first guess at the structure, which DFT may not use (22 atoms): 12 s on 4 vCPUs (AMD EPYC).", "r²SCAN single point, 7 runs (22 atoms): from 5 s (4×4×4 k-mesh, light settings) to 14 s (4×4×4 k-mesh, spin-polarised, light settings) on 4 vCPUs (AMD EPYC), summing to 70 s.", "r²SCAN single point, 6 runs (44 atoms, spin-polarised): from 6 s (32 k-points, light settings) to 24 s (64 k-points) on 16 vCPUs (AMD EPYC), summing to 72 s.", "r²SCAN relaxation, 3 runs (spin-polarised, 6 steps): from 7 s (22 atoms, 4×4×4 k-mesh) to 32 s (44 atoms, 36 k-points) on 16 vCPUs (AMD EPYC), summing to 53 s.", "r²SCAN single point with band energies, 2 runs (44 atoms, 64 k-points, spin-polarised): 35 s (bands at 11 k-points) and 51 s (bands at 29 k-points) on 16 vCPUs (AMD EPYC).", "Together these used 62 vCPU-minutes."]}}